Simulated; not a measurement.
{"formula": "Ag2Al2TeSe3", "space_group": "C2", "property": "surface energy and band edges", "of": {"face": "(1 1 0)", "terminations": ["Te, with Al at 0.57 Å beneath it as cut", "Ag, with Se at 0.60 Å beneath it as cut"]}, "method": {"name": "r²SCAN+rVV10 on a slab, with HSE06 for the band edges that are marked so", "program": "dft", "known_error": "In our tests on ten faces, ionisation energies were on average 0.4 eV off in HSE06 and 0.8 in r²SCAN, and up to 1.1 and 1.7 too low (MgO), and seven faces' affinities 0.3 and 0.4 eV off on average, and up to 0.9 and 1.2; the surface energy is untested."}, "notes": ["The cut breaks 5.2 Ag–Te (2.76 Å), 2.6 Ag–Se (2.67 Å) and 2.6 Al–Se (2.40 Å) bonds per nm², for the two new faces together.", "The slab's two sides differ, so its energy and stress are their means, and any pair of numbers is in the order of the terminations.", "The slab is bare and stoichiometric. A learned potential (PET-OMat) chose its cut and starting positions, from which r²SCAN+rVV10 relaxed it, with its middle held. A reconstruction may have been missed.", "The values leave out spin–orbit coupling.", "The remaining notes are on the crystal's structure and ground state.", "r²SCAN+rVV10 puts Cu's and Ag's filled d levels too high, so such a compound's gap is typically 0.6 to 1.1 eV too narrow, and can close."], "caution": "Some of these results are doubtful; see the notes after them.", "structure": {"cell": {"a": 12.573, "b": 6.013, "c": 6.137, "beta": 117.71}, "sites": [["Ag", "4c", 0.133, 0, 0.873], ["Al", "4c", 0.129, 0.5251, 0.3892], ["Te", "2a", 0, 0.2886, 0], ["Se", "2b", 0, 0.7369, 0.5], ["Se", "4c", 0.2495, 0.2697, 0.7107]], "relaxed_in": "r²SCAN+rVV10", "starting_structure": "a calculated one from the Open Quantum Materials Database", "slab": {"atoms": 32, "thickness_A": 21.2, "surface_cell": {"a": 6.14, "b": 6.97, "gamma": 114.8}}}, "values": {"mean_surface_energy_J_per_m2": 0.51, "ionisation_energy_eV": [5.85, 5.74], "electron_affinity_eV": [4.17, 4.06], "ionisation_energy_hse06_eV": [6.2, 6.06], "electron_affinity_hse06_eV": [4.0, 3.86], "mean_tensile_surface_stress_averaged_over_directions_N_per_m": 0.2, "outer_atoms_move_out_from_slab_middle_A": [{"Te": 0.01}, {"Ag": -1.0}]}, "ground_state": {"method": "r²SCAN+rVV10", "program": "dft", "energy_above_hull_meV_per_atom": 29, "magnetic_order": "none"}, "notes_on_the_results": {"notes": ["Relaxing forms new Ag–Ag bonds of 2.88 Å.", "It moves Ag atoms by up to 1.1 Å, so the values are of a face that has rearranged, and may no longer end as it was cut.", "Another cut of this face gives 0.53 J/m², as the mean of its two sides."]}, "run_times": {"this_property": ["The learned potential PET-OMat, first guess at the structure, which DFT may not use (8 atoms): 16 s on 4 vCPUs (AMD EPYC).", "The learned potential PET-OMat, screening and relaxations of candidate slabs, 3 runs (at most 128 atoms): from 64 s (1 face) to 5.7 min (15 faces) on 16 vCPUs (AMD EPYC), summing to 8.2 min.", "r²SCAN+rVV10 single point, 12 runs (12 k-points, cell with vacuum): from 17 s (24 atoms) to 36 s (32 atoms) on 16 vCPUs (AMD EPYC), summing to 5.6 min.", "r²SCAN+rVV10 single point, 7 runs: from 16 s (8 atoms, 60 k-points) to 35 s (24 atoms, 4 k-points, cell with vacuum) on 4 vCPUs (AMD EPYC), summing to 3.0 min.", "r²SCAN+rVV10 relaxation in a fixed cell, 8 runs (9 k-points, cell with vacuum): from 28 s (24 atoms, 5 steps) to 52 s (32 atoms, 5 steps) on 16 vCPUs (AMD EPYC), summing to 5.3 min.", "r²SCAN+rVV10 single point with band energies, 4 runs (32 atoms, 12 k-points, bands at 20 k-points, cell with vacuum): 64 to 75 s each on 16 vCPUs (AMD EPYC), summing to 4.6 min.", "r²SCAN+rVV10 single point with band energies, 2 runs (8 atoms, bands at 1 k-point): 11 s (32 k-points) and 12 s (50 k-points) on 4 vCPUs (AMD EPYC).", "HSE06 single point with band energies (8 atoms, 50 k-points, bands at 3 k-points): 53 s on 16 vCPUs (AMD EPYC).", "HSE06 single point, 4 runs (24 atoms, 4 k-points, cell with vacuum): 5.4 to 6.7 min each on 16 vCPUs (AMD EPYC), summing to 25 min.", "Together these used 13 vCPU-hours.", "These runs were for 4 cuts of its faces together."]}}